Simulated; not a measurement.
{"formula": "DyBi2O4I", "space_group": "P4/mmm", "property": "point defect", "of": {"defect": "Pb on Bi's site"}, "method": {"name": "DD-RSH-CAM supercell at one k-point, with the atoms held where r²SCAN left them after a search in PBEsol, and corrected for its size", "program": "VASP 6.6.1, with our DFT code for the band gap and the permittivities, and pydefect 0.10.1 for the correction", "known_error": "Four deep acceptors' levels were 0.4 to 1.2 eV deeper than measured."}, "notes": ["Charges from +1 to −1 were calculated, in a supercell of 64 atoms whose images lie 11.1 Å apart. There, at one mean-value k-point, away from Γ, VASP relaxed seven defect structures with PBEsol, and then, with r²SCAN, the best at each charge that the defect held. A relaxation stops, often at its first step in the second functional, once it is predicted to gain under 4 meV more in the first or 8 meV in the second, and that gain is counted. One that runs out of steps may have up to 50 meV left. The size correction (after Kumagai and Oba) uses a static permittivity of 18 to 29 by axis.", "VASP then ran DD-RSH-CAM on four of the defect's structures and on the perfect cell, with the atoms held. Those are the states that were stable in r²SCAN or might become so, and the hybrid hasn't tested any other charge. The valence-band top is the perfect cell's highest level, moved by r²SCAN's step from its k-point to the true top, and the gap of 2.6 eV is DD-RSH-CAM's by our DFT code. These values leave out spin–orbit coupling, which narrows the ground state's gap by 0.36 eV. The 4f electrons of Dy are held in the core, so any band edge, level or trapping that they would bring is left out. DD-RSH-CAM's share of exact exchange falls from 100% at short range to 17% at long range, which is the inverse of the crystal's electronic permittivity, and is half way between at 0.4 Å.", "Spin–orbit coupling is left out, and could move a level in the 6p shell of Pb by half an eV or more, though hardly one in its 6s shell.", "Only the nearest neighbours are listed, so longer bonds may be left out.", "The remaining notes are on the crystal's structure and ground state.", "Dy is calculated as trivalent, with its 4f electrons held in the core, so their moment and levels are left out. Its PAW file is pslibrary's, regenerated with an added f projector that was set by agreement with VASP.", "The gap in r²SCAN is typically 20 to 30% too narrow, by our tests.", "With spin–orbit coupling a gap in r²SCAN is usually too narrow, so it needn't be nearer the real one than the gap without.", "The ground state's values with spin–orbit coupling are our DFT code's without it, plus the changes that VASP finds in r²SCAN, since our DFT code can't add it with our PAW files that hold 4f electrons in the core."], "caution": "Some of these results are doubtful; see the notes after them.", "structure": {"cell": {"a": 3.907, "c": 9.677}, "sites": [["Dy", "1a", 0, 0, 0], ["Bi", "2h", 0.5, 0.5, 0.2543], ["O", "4i", 0, 0.5, 0.1414], ["I", "1b", 0, 0, 0.5]], "relaxed_in": "r²SCAN", "starting_structure": "a measured one from the Crystallography Open Database"}, "values": {"host_band_gap_eV": 2.6, "stable_charges": [1, 0, -1], "transition_levels": [{"charges": "+1/0", "above_valence_band_eV": 0.09, "below_conduction_band_eV": 2.51}, {"charges": "0/-1", "above_valence_band_eV": 0.34, "below_conduction_band_eV": 2.26}]}, "ground_state": {"method": "r²SCAN", "program": "our DFT code", "energy_above_hull_meV_per_atom": 0, "magnetic_order_without_4f_moments": "none"}, "notes_on_the_results": {"notes": ["As the Fermi level rises through the gap, the defect's charge goes from +1 to 0, then −1. (+1/0) lies 0.09 eV above the valence-band top and 2.51 eV below the conduction-band bottom. (0/−1) lies 0.34 eV above the valence-band top and 2.26 eV below the conduction-band bottom.", "Counting from the valence-band top, the study from r²SCAN's energies, in HSE06's gap of 2.2 eV, has (+1/0) unsettled at 0.08 eV; (0/−1) at 0.40 eV. That puts (0/−1) 1.77 eV below HSE06's conduction-band bottom. That study's energy at a charge of 0 isn't plain r²SCAN's, whose self-interaction tends to spread a carrier. The trapped hole's energy is taken from its orbital, as calculated in the same structure without that carrier.", "At a charge of −1, it has 4 O at 2.38 Å, where Bi had 4 O at 2.24 Å. At a charge of 0, with one unpaired electron and 66% of the atoms' spin on one Pb and four O, it has 4 O at 2.29 Å, where Bi had 4 O at 2.24 Å. At a charge of +1, it has 4 O at 2.26 Å, where Bi had 4 O at 2.24 Å.", "At a charge of +1, DD-RSH-CAM leaves a force of 1.1 eV/Å, net of any in the perfect cell, on an atom, so that state might gain up to some tenths of an eV by relaxing. With self-interaction taken out, the study in r²SCAN traps a hole 0.40 eV from the valence-band top, at a charge of 0. Methods can differ by half an eV or more on such a carrier, even on one structure.", "The level (+1/0) lies so near the valence-band top that the charge +1 may not be stable. In our tests on nine oxides of Zn, Cd or main-group metals, DD-RSH-CAM's gap was always wider than the measured one, by 0.7 eV on average. So this gap may be too wide, and levels may lie nearer one edge or both than is given.", "The remaining notes are on the crystal's structure and ground state.", "The ground state's band edges weren't searched for again with spin–orbit coupling, so its gap with that may be too wide."]}, "run_times": {"this_property": ["Our DFT code, r²SCAN DFPT permittivity and Born charges with their ground state (8 atoms, 100 k-points, 400-point k-mesh for the field's response in a reduced basis, 864-point k-mesh for the sum of the electric susceptibility): 2.3 min on 4 vCPUs (AMD EPYC).", "Our DFT code, RPA@r²SCAN dielectric matrix at one q-point with its ground state (8 atoms, 4 k-points, 1,326 empty bands, 150 eV screening cutoff): 19 s on 16 vCPUs (AMD EPYC).", "Our DFT code, DD-RSH-CAM single point (8 atoms, 64 k-points): 25 s on 16 vCPUs (AMD EPYC).", "Our DFT code, DD-RSH-CAM's screened stand-in single point with band energies (8 atoms, 64 k-points, bands at 1 k-point): 40 s on 16 vCPUs (AMD EPYC).", "Our DFT code, r²SCAN single point, 2 runs (8 atoms): 6 s (64 k-points) and 8 s (256 k-points) on 4 vCPUs (AMD EPYC).", "Our DFT code, HSE06 single point with band energies (8 atoms, 64 k-points, bands at 1 k-point): 21 s on 16 vCPUs (AMD EPYC).", "Our DFT code, r²SCAN single point with band energies (8 atoms, 128 k-points, bands at 4 k-points): 7 s on 4 vCPUs (AMD EPYC).", "Our DFT code, r²SCAN DFPT Γ-point phonons, permittivity and Born charges with their ground state (8 atoms, 100 k-points, 400-point k-mesh for the field's response in a reduced basis, 864-point k-mesh for the sum of the electric susceptibility): 1.9 min on 16 vCPUs (AMD EPYC).", "pydefect, finite-size charge corrections, 13 runs: 2 to 3 s each on 4 vCPUs, summing to 30 s.", "Its runs, timed or not, include those on the perfect crystal, and the semilocal search for the defect's structures."]}}